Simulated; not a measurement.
{"formula": "Ga2Se3", "space_group": "Cc", "property": "point defect", "of": {"defect": "interstitial Se"}, "method": {"name": "HSE06 supercell at one k-point, with the atoms held where r²SCAN left them after a search in PBEsol, and corrected for its size", "program": "VASP 6.6.1, with our DFT code for the band gap and the permittivities, and pydefect 0.10.1 for the correction", "known_error": "This sort of defect wasn't checked systematically, but donors' levels deeper than 0.1 eV were 0.3 eV from measured ones on average, and anion vacancies' 0.5 eV."}, "notes": ["Charges from +2 to −2 were calculated, in a supercell of 50 atoms whose images lie 10.9 Å apart. There, at one mean-value k-point, away from Γ, VASP relaxed 19 defect structures with PBEsol, and then, with r²SCAN, the best at each charge that the defect held. A relaxation stops, often at its first step in the second functional, once it is predicted to gain under 4 meV more in the first or 8 meV in the second, and that gain is counted. One that runs out of steps may have up to 50 meV left. The size correction (after Kumagai and Oba) uses a static permittivity of 9.5 to 12.0 by axis.", "Only its likeliest places were calculated, so a lower one may have been missed. Only the nearest neighbours are listed, so longer bonds may be left out.", "The remaining notes are on the crystal's structure and ground state.", "The gap in r²SCAN is typically 20 to 30% too narrow, by our tests."], "caution": "Some of these results are doubtful; see the notes after them.", "values": {"host_band_gap_eV": 2.11, "stable_charges": null, "transition_levels": [{"charges": "+2/0", "above_valence_band_eV": null, "below_conduction_band_eV": null}, {"charges": "0/-2", "above_valence_band_eV": null, "below_conduction_band_eV": null}]}, "structure": {"cell": {"a": 6.727, "b": 11.829, "c": 6.696, "beta": 108.6}, "sites": [["Ga", "4a", 0, 0.085, 0], ["Ga", "4a", 0.032, 0.2514, 0.5036], ["Se", "4a", 0.1342, 0.4146, 0.3631], ["Se", "4a", 0.145, 0.2565, 0.8898], ["Se", "4a", 0.1617, 0.0782, 0.3849]], "relaxed_in": "r²SCAN", "starting_structure": "a measured one from the Crystallography Open Database"}, "ground_state": {"method": "r²SCAN", "program": "our DFT code", "energy_above_hull_meV_per_atom": 0, "magnetic_order": "none"}, "notes_on_the_results": {"notes": ["VASP then ran HSE06 on four of the defect's structures and on the perfect cell, with the atoms held. Those are the states that were stable in r²SCAN or might become so, and the hybrid hasn't tested any other charge. The valence-band top is the perfect cell's highest level, moved by r²SCAN's step from its k-point to the true top, and the gap of 2.1 eV is HSE06's by our DFT code.", "As the Fermi level rises through the gap, the defect's charge seems to go from +2 to 0, then −2. (+2/0) isn't settled, and came out 0.59 eV above the valence-band top and 1.51 eV below the conduction-band bottom. It takes more than one electron at once, but there the charge +1 lies 0.01 eV higher, so near that a negative U isn't shown. (0/−2) isn't settled: at a charge of −1, not every starting structure settled in the search for a distortion that traps its hole. Whatever that state's energy, the charges 0 and −2 cross 2.08 eV above the valence-band top and 0.03 eV below the conduction-band bottom. The charge of 0 may not be stable at all, since the state at a charge of −1 may lie lower.", "Counting from the valence-band top, the study from r²SCAN's energies, in the same gap, has (+2/+1) at 0.44 eV; (+1/0) at 0.54 eV; (0/−2) unsettled at 1.99 eV.", "At a charge of −2, it has 3 Ga at 2.37 to 2.50 Å, and one Se atom has moved 1.4 Å away from it. At a charge of 0, it has 2 Ga at 2.54 to 3.01 Å and 2 Se at 2.59 Å, and 2 Se atoms have moved 0.6 to 0.8 Å away from it. At a charge of +2, it has 3 Se at 2.48 to 2.59 Å, and 3 Se atoms have moved 0.6 to 0.7 Å off their sites.", "Not every starting structure settled in the search for a distortion that traps a hole at a charge of −2, so a lower state at a charge of −1 may have been missed.", "The remaining notes are on the crystal's structure and ground state.", "Only estimates put some other structures of this formula higher, so one may still be lower. They rest partly on a stored DFT result in VASP's r²SCAN, shifted by a fit to the scale of our DFT code's r²SCAN, and partly on a structure that a learned potential relaxed, and DFT didn't."]}, "run_times": {"this_property": ["Our DFT code, r²SCAN single point (10 atoms, 36 k-points): 5 s on 4 vCPUs (AMD EPYC 9R05).", "Our DFT code, HSE06 single point with band energies (10 atoms, 36 k-points, bands at 1 k-point): 69 s on 16 vCPUs (AMD EPYC).", "Our DFT code, r²SCAN single point with band energies (10 atoms, 80 k-points, bands at 4 k-points): 47 s on 4 vCPUs (Intel Xeon).", "Our DFT code, r²SCAN DFPT Γ-point phonons, permittivity and Born charges with their ground state (10 atoms, 4×4×4 k-mesh, 6×6×6 k-mesh for the density and further k-points of its own for the field's response): 2.1 min on 16 vCPUs (AMD EPYC).", "pydefect, finite-size charge corrections, 32 runs: 1 to 4 s each on 4 vCPUs, summing to 85 s.", "Its runs, timed or not, include those on the perfect crystal, and the semilocal search for the defect's structures."]}}